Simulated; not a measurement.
{"film": "amorphous HfAl₂O₅", "guest": "Zr", "method": "Plane-wave PAW DFT in our DFT code, at Γ, in fixed periodic cells with one added atom of the guest. Many starts were proposed by a learned potential, and r²SCAN found every structure here, with a cutoff of 330 eV, coarse grids and a held total spin. Energies are single points at those structures, with a free spin and the program's search for lower electronic states, in r²SCAN, r²SCAN+rVV10 and PBEsol at 570 eV, and in HSE06 and DD-PBE0 at 510 eV. (The cutoffs are smooth, and the program's warnings quote their upper ends, 10% higher.) Another method may prefer another site, spin or path than r²SCAN's. DD-PBE0 is PBE0 with 1/ε∞ of exact exchange, here 0.3. A full shell with a wide gap was tested for a magnetic state only in r²SCAN. There is no spin–orbit coupling, and no thermal or zero-point term. A cell's highest filled and lowest empty Kohn–Sham levels are given where they lie at the guest, shifted for its images, which can put them outside the gap.", "cells": "The film is modelled by 6 periodic cells, with no surface, which were chosen from 8 for a low energy and a wide gap. First the learned potential PET-MAD-S 1.6 quenched them from the melt at a median rate of about 70 K/ps, with springs to keep hot anions from pairing. r²SCAN, in an earlier build of our DFT code, then aged each by keeping whichever of over 100 local disturbances lowered it, and r²SCAN+rVV10 relaxed it to zero stress. This record uses 2 of them.", "check_against_measurements": "We found no measured energy of solution or charge level to check these against. Ten ions' bonds in silica, two silicate glasses and As₂Se₃ were a mean of 3.7% from those in X-ray absorption, and mostly too long, which missed our mark of 3%. The measured ions have compensating charges nearby, which these lack, and six are in a glass of another composition.", "known_errors": "Cells scatter by a median 0.14 eV, and in 10 trials another seed's first search moved the stablest energy by a mean of 0.15 eV (each about 6% of a typical one), and at worst by 0.65 eV. In cells four times as large, 9 energies at charge +1 moved by a mean of 0.02 eV (about 1%), 16 at +2 by 0.10 eV (2%), and 10 at higher charges by 0.25 eV (5%), and at worst by 0.53 eV. About a tenth of charged sites have a potential that is centred away from the guest, and can be further off. VASP's r²SCAN, at the same structures, differed from 21 energies of solution by a mean of 0.04 eV (1.5%). A search twice as hard found a site over 0.1 eV lower for 16 of 81 charges, and ended that much higher for 3. Real films have rarer and deeper sites, and other defects, than a few small cells do, and their density may differ.", "film_alone": {"atoms_in_a_cell": {"Al": 28, "Hf": 14, "O": 70}, "density_g_per_cm3": 5.83, "r²SCAN_permittivity_at_Γ_as_a_median_of_three_cells": {"static": 13.56, "optical": 3.38}, "gap_at_Γ_eV": {"r²SCAN": 4.77, "r²SCAN+rVV10": 4.72, "PBEsol": 4.12, "HSE06": 5.89, "DD-PBE0": 7.15}}, "definitions": "An energy of solution is that of moving one atom from its own crystal (hcp Zr, relaxed in each semilocal method on a dense mesh), or from the vacuum, to the lowest site found in a cell. Any electrons go to or from the middle of that method's gap. A real contact sets another Fermi level, and each eV higher adds the charge × 1 eV, so a negative energy needn't mean that the metal dissolves. A charge is the whole cell's, and needn't be the guest's oxidation state. Its images are corrected by Kumagai and Oba's scheme. Charges from 0 to +4 were tried. A learned potential relaxed over 100 starts in a cell, in its voids and its bonds, and at each charge r²SCAN relaxed the lowest few and some others. In cell 2 r²SCAN also started from low sites found there for Ti, Ir and Ta. The guest replaces no atom, so a slow reaction with the film could end lower. A charge has values only if r²SCAN leaves no loose electron, hole or spin in the film in at least half of the cells, though the film's own bonds may take up or give a pair of electrons. A level under 0 or over the gap lies in a band. Two of the film's atoms count as bonded up to 0.33 Å over their covalent radii's sum, unless both are Si, Ge, B or P and they share two or more N, O or C neighbours. A bond is listed as broken or made only if their distance also changes by over 0.5 Å, and a metal's contacts with metals, Si or Ge aren't listed.", "stablest_charge_at_mid-gap": {"r²SCAN": "+4", "r²SCAN+rVV10": "+4", "PBEsol": "+4", "HSE06": "+4", "DD-PBE0": "+4"}, "its_mean_energy_of_solution_eV": {"from_its_crystal": {"r²SCAN": -4.18, "r²SCAN+rVV10": -4.44, "PBEsol": -3.82}, "from_the_free_atom": {"r²SCAN": -9.85, "r²SCAN+rVV10": -10.4, "PBEsol": -10.61, "HSE06": -10.73, "DD-PBE0": -11.14}}, "references'_moments_μB": {"the_free_atom": 4.0}, "mean_charge_levels_over_the_valence_edge_eV": {"r²SCAN": {"+4/0": 3.68}, "r²SCAN+rVV10": {"+4/0": 3.66}, "PBEsol": {"+4/0": 3.22}, "HSE06": {"+4/0": 4.49}, "DD-PBE0": {"+4/0": 5.23}}, "methods_agree_on": {"the_stablest_charge": true, "the_sign_from_its_crystal": true, "the_sign_from_the_free_atom": true}, "by_charge": {"0": {"mean_from_its_crystal_eV": {"r²SCAN": 0.98, "r²SCAN+rVV10": 0.76, "PBEsol": 0.8}, "mean_from_the_free_atom_eV": {"r²SCAN": -4.69, "r²SCAN+rVV10": -5.2, "PBEsol": -5.99, "HSE06": -4.55, "DD-PBE0": -4.51}, "r²SCAN_lowest_sites": {"cell 1": {"film's_bonds_changed": {"broken": {"Al–O": 1, "Hf–O": 2}}, "neighbours_Å": "O 2.10, O 2.26, O 2.27, O 2.28, O 2.40, O 2.49", "guest's_Bader_charge_e": 1.77, "cell's_moment_μB": 0}, "cell 2": {"from_its_crystal_eV": 0.1, "film's_bonds_changed": {"broken": {"Al–O": 10, "Hf–O": 8}, "made": {"Al–O": 12, "Hf–O": 6}}, "neighbours_Å": "O 2.10, O 2.19, O 2.21, O 2.25, O 2.40, Hf 2.85", "guest's_Bader_charge_e": 1.56, "cell's_moment_μB": 0, "highest_filled_level": {"over_the_film's_valence_edge_eV": 3.42, "share_on_the_guest": 0.26}, "lowest_empty_level": {"over_the_film's_valence_edge_eV": 4.52, "share_on_the_guest": 0.32}, "atoms_within_3.6_Å_of_the_guest_xyz": "O -0.03 -2.00 0.64; O -1.14 1.04 1.56; O 0.24 -1.10 -1.90; O -0.36 2.14 -0.59; O 1.05 -0.12 2.15; Hf 2.66 0.43 0.92; Hf 1.78 -2.28 -0.61; Al 1.31 2.71 -0.34; O -3.12 0.12 0.12; Hf -2.31 2.21 0.28; Hf 0.95 -2.23 2.51; O 2.06 2.59 1.23; Hf -0.58 0.54 3.45; Al -0.94 -2.49 -2.42"}}}, "+1": {"mean_from_its_crystal_eV": {"r²SCAN": -0.21, "r²SCAN+rVV10": -0.47, "PBEsol": -0.12}, "mean_from_the_free_atom_eV": {"r²SCAN": -5.88, "r²SCAN+rVV10": -6.43, "PBEsol": -6.91, "HSE06": -5.88, "DD-PBE0": -5.93}, "r²SCAN_lowest_sites": {"cell 1": {"charge_correction_in_that_eV": 0.24, "film's_bonds_changed": {"broken": {"Al–O": 6, "Hf–O": 4}, "made": {"Al–O": 4, "Hf–O": 4}}, "neighbours_Å": "O 2.19, O 2.25, O 2.36, O 2.36, O 2.40, O 2.43, O 2.56", "guest's_Bader_charge_e": 1.74, "cell's_moment_μB": 1.0, "guest's_Hirshfeld_moment_μB": 1.18, "highest_filled_level": {"over_the_film's_valence_edge_eV": 3.64, "share_on_the_guest": 0.68}}, "cell 2": {"from_its_crystal_eV": -1.41, "charge_correction_in_that_eV": 0.14, "film's_bonds_changed": {"broken": {"Al–O": 10, "Hf–O": 8}, "made": {"Al–O": 13, "Hf–O": 6}}, "neighbours_Å": "O 2.06, O 2.15, O 2.18, O 2.25, O 2.37", "guest's_Bader_charge_e": 1.73, "cell's_moment_μB": 1.0, "guest's_Hirshfeld_moment_μB": 0.4, "atoms_within_3.6_Å_of_the_guest_xyz": "O 0.00 -1.97 0.61; O -1.11 1.03 1.52; O 0.22 -1.00 -1.92; O -0.22 2.15 -0.61; O 1.09 -0.12 2.10; Hf 2.75 0.44 0.92; Hf 1.83 -2.22 -0.69; O -3.06 0.11 0.06; Hf -2.23 2.23 0.24; Al 1.32 3.06 -0.43; O 2.00 2.54 1.07; Hf 1.00 -2.22 2.47; Hf -0.54 0.54 3.42; Al -0.94 -2.43 -2.46"}}}, "+3": {"mean_from_its_crystal_eV": {"r²SCAN": -2.73, "r²SCAN+rVV10": -2.99, "PBEsol": -2.45}, "mean_from_the_free_atom_eV": {"r²SCAN": -8.4, "r²SCAN+rVV10": -8.95, "PBEsol": -9.24, "HSE06": -8.99, "DD-PBE0": -9.3}, "r²SCAN_lowest_sites": {"cell 1": {"charge_correction_in_that_eV": 1.29, "film's_bonds_changed": {"broken": {"Al–O": 7, "Hf–O": 3}, "made": {"Al–O": 4, "Hf–O": 5}}, "guest's_Bader_charge_e": 2.18, "cell's_moment_μB": 1.0, "guest's_Hirshfeld_moment_μB": 0.75, "highest_filled_level": {"over_the_film's_valence_edge_eV": 2.84, "share_on_the_guest": 0.69}, "lowest_empty_level": {"over_the_film's_valence_edge_eV": 3.84, "share_on_the_guest": 0.52}}, "cell 2": {"from_its_crystal_eV": -3.52, "charge_correction_in_that_eV": 1.04, "film's_bonds_changed": {"broken": {"Al–O": 15, "Hf–O": 14}, "made": {"Al–O": 11, "Hf–O": 11}}, "neighbours_Å": "O 2.05, O 2.06, O 2.06, O 2.10, O 2.18, O 2.42, O 2.56", "guest's_Bader_charge_e": 2.7, "cell's_moment_μB": 1.0}}}, "+4": {"mean_from_its_crystal_eV": {"r²SCAN": -4.18, "r²SCAN+rVV10": -4.44, "PBEsol": -3.82}, "mean_from_the_free_atom_eV": {"r²SCAN": -9.85, "r²SCAN+rVV10": -10.4, "PBEsol": -10.61, "HSE06": -10.73, "DD-PBE0": -11.14}, "r²SCAN_lowest_sites": {"cell 1": {"charge_correction_in_that_eV": 1.7, "film's_bonds_changed": {"broken": {"Al–O": 14, "Hf–O": 3}, "made": {"Al–O": 9, "Hf–O": 3}}, "neighbours_Å": "O 2.00, O 2.03, O 2.06, O 2.17, O 2.21, O 2.70", "guest's_Bader_charge_e": 2.7, "cell's_moment_μB": 0, "lowest_empty_level": {"over_the_film's_valence_edge_eV": 3.75, "share_on_the_guest": 0.55}}, "cell 2": {"from_its_crystal_eV": -4.88, "charge_correction_in_that_eV": 1.53, "film's_bonds_changed": {"broken": {"Al–O": 16, "Hf–O": 13}, "made": {"Al–O": 11, "Hf–O": 11}}, "neighbours_Å": "O 2.03, O 2.05, O 2.08, O 2.09, O 2.21, O 2.42, O 2.58", "guest's_Bader_charge_e": 2.7, "cell's_moment_μB": 0}}}}, "doubts": ["Some of these results are doubtful; see the notes after them."], "notes_on_the_results": {"doubts": ["At charge +1 in cell 1, in r²SCAN, r²SCAN+rVV10, PBEsol, HSE06 and DD-PBE0, an electron lies in the film, away from the guest.", "At charge +1 in cell 1, the film ends 0.44 eV lower in r²SCAN once the guest is taken out again, and that gain isn't counted.", "At charge +2 in cell 1, the film ends 0.44 eV lower in r²SCAN once the guest is taken out again, and that gain isn't counted.", "At charge +2, the cells' sites rank quite differently in PBEsol than in r²SCAN, so the mean there is probably too high, and its levels unsure.", "At charge +3 in cell 1, the film ends 0.44 eV lower in r²SCAN once the guest is taken out again, and that gain isn't counted.", "At charge +3 in cell 2, in r²SCAN, r²SCAN+rVV10, PBEsol, HSE06 and DD-PBE0, an electron lies in the film, away from the guest."]}, "run_times": ["the guest's starting places, by geometry alone, 2 runs: 9 to 12 s each on 4 vCPUs (AMD EPYC 9755).", "relaxations with a learned potential, and not DFT, 20 runs (113 atoms): 7 to 22 s each on one shared H100.", "relaxations at each charge, in r²SCAN at the searches' cutoff, in our DFT code, 2 runs (113 atoms): 190 to 205 s each on one H100.", "relaxations at each charge, in r²SCAN at the searches' cutoff, in our DFT code, 7 runs (113 atoms): 168 to 2,133 s each on 4 vCPUs (AMD EPYC 9755).", "single points in r²SCAN, then r²SCAN+rVV10, then PBEsol, with the search for lower states, in our DFT code, 12 runs (112 to 113 atoms): 82 to 886 s each on 8 vCPUs (AMD EPYC, AMD EPYC 9755).", "single points in HSE06, then DD-PBE0, with the search for lower states, in our DFT code, 2 runs (112 atoms): 20 to 22 s each on one H200.", "relaxations of the film with the guest taken out, in r²SCAN at the searches' cutoff, in our DFT code, 7 runs (112 atoms): 175 to 1,174 s each on 4 vCPUs (AMD EPYC 9755).", "single points in r²SCAN, with the search for lower states, in our DFT code, 7 runs (112 atoms): 72 to 458 s each on 8 vCPUs (AMD EPYC 9755).", "single points in HSE06, then DD-PBE0, with the search for lower states, in our DFT code, 10 runs (113 atoms): 23 to 71 s each on one H100.", "the free atom in r²SCAN, in our DFT code (1 atoms): 1,480 s on 8 vCPUs (AMD EPYC 9755).", "the free atom in r²SCAN+rVV10, in our DFT code (1 atoms): 1,393 s on 8 vCPUs (AMD EPYC 9755).", "the free atom in PBEsol, in our DFT code (1 atoms): 1,204 s on 8 vCPUs (AMD EPYC 9755).", "the free atom in HSE06, in our DFT code (1 atoms): 2,988 s on 8 vCPUs (AMD EPYC 9755).", "the free atom in DD-PBE0, in our DFT code (1 atoms): 1,453 s on 8 vCPUs (AMD EPYC 9755).", "the guest's own crystal, relaxed in r²SCAN, in our DFT code (2 atoms): 22 s on 8 vCPUs (AMD EPYC 9755).", "the guest's own crystal, relaxed in r²SCAN+rVV10, in our DFT code (2 atoms): 23 s on 8 vCPUs (AMD EPYC 9755).", "the guest's own crystal, relaxed in PBEsol, in our DFT code (2 atoms): 19 s on 8 vCPUs (AMD EPYC 9755)."]}